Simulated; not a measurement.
{"formula": "K3Fe2O4", "space_group": "Fdd2", "property": "a calculation that gave no result", "of": {"calculation": "magnetocrystalline anisotropy", "settings": {"functional": "r2SCAN", "self-consistent": false}}, "method": {"name": "magnetocrystalline anisotropy, for the crystal as relaxed in r²SCAN+U (U = 2.5 eV on Fe)", "program": "dft"}, "notes": ["The remaining notes are on the crystal's structure and ground state.", "In our tests on oxides, the gap in r²SCAN with a U missed measured ones by 0.5 eV on average, and was about as often too wide as too narrow.", "r²SCAN+U can choose the wrong magnetic order, or give one to a crystal that really has none.", "With a U, an order of the d orbitals can distort a crystal far more than it really does."], "caution": "The crystal's structure or ground state is in some doubt; see the notes after the results.", "structure": {"cell": {"a": 5.985, "b": 11.438, "c": 16.758}, "sites": [["K", "8a", 0, 0, 0], ["K", "8a", 0, 0, 0.218], ["K", "8a", 0, 0, 0.606], ["Fe", "8a", 0, 0, 0.414], ["Fe", "8a", 0, 0, 0.8001], ["O", "16b", 0.0159, 0.1825, 0.1121], ["O", "16b", 0.1201, 0.1188, 0.7343]], "relaxed_in": "r²SCAN+U (U = 2.5 eV on Fe)", "starting_structure": "a measured one from the Crystallography Open Database"}, "ground_state": {"method": "r²SCAN+U", "program": "dft", "energy_above_hull_meV_per_atom": 36, "magnetic_order": "ferrimagnetic"}, "notes_on_the_results": {"notes": ["The anisotropy is not settled, since the spins' response to spin–orbit coupling comes out unstable. An unstable response may be the method's fault, or the calculated collinear order may be no minimum.", "The remaining notes are on the crystal's structure and ground state.", "The crystal's relaxation began in space group Fddd with 18 atoms in the primitive cell, and didn't keep that symmetry.", "The lowest calculated mixture of competing phases rests on the fitted energy of Fe, with which that metal's compounds are usually off by 0.1 eV for each of its atoms, and seldom by over 0.3. Alloys and other metal-rich compounds of Fe are left out in r²SCAN+U, and one of them might lower the mixture."]}, "run_times": {"this_calculation": ["r²SCAN single point with force-theorem magnetic anisotropy, stopped by an error, 3 runs (18 atoms, 45 k-points, spin-polarised): 57 to 72 s each on 16 vCPUs (AMD EPYC), summing to 3.2 min."]}}